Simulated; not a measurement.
{"formula": "Sr18Ni13O42", "space_group": "P1", "property": "effective masses", "method": {"name": "r²SCAN+U without spin–orbit coupling or phonons, as the bare bands' conductivity masses, averaged over each edge's carriers at 300 K", "program": "The DFT code and BoltzTraP2 26.3.1"}, "notes": ["A carrier's mass is the harmonic mean over directions.", "The distance to the next band is the least at one k-point, among the states within 0.1 eV of the edge.", "A density-of-states mass is that of one band with both spins which would hold as many carriers.", "The moments are held in their order, which a real crystal may have lost at 300 K. Another order, even of nearly the same energy, can halve or double a heavy mass.", "Values are capped at 50 mₑ. A heavier mass is only rough, and the interpolation's noise can make it far too light.", "These masses can depend strongly on the U, and with the same U two codes differed by a quarter in one of our tests. Real carriers in such a crystal may hop as small polarons, which are left out.", "Coordinates of k are in the reciprocal axes of the conventional cell.", "The remaining notes are on the crystal's structure and ground state.", "In our tests on oxides, the gap in r²SCAN with a U missed measured ones by 0.5 eV on average, and was about as often too wide as too narrow.", "r²SCAN+U can choose the wrong magnetic order, or give one to a crystal that really has none.", "With a U, an order of the d orbitals can distort a crystal far more than it really does."], "caution": "Some of these results are doubtful; see the notes after them.", "structure": {"cell": {"a": 9.461, "b": 9.463, "c": 13.138, "alpha": 68.89, "beta": 68.9, "gamma": 60.01}, "sites": [["Sr", "1a", 0, 0, 0], ["Sr", "1a", 0.0065, 0.7408, 0.8348], ["Sr", "1a", 0.0895, 0.1124, 0.6712], ["Sr", "1a", 0.1493, 0.8656, 0.5018], ["Sr", "1a", 0.2355, 0.228, 0.3287], ["Sr", "1a", 0.275, 0.947, 0.1617], ["Sr", "1a", 0.3066, 0.357, 0.0008], ["Sr", "1a", 0.3842, 0.0819, 0.8355], ["Sr", "1a", 0.4349, 0.4469, 0.6728], ["Sr", "1a", 0.5091, 0.1488, 0.5008], ["Sr", "1a", 0.5175, 0.5923, 0.3271], ["Sr", "1a", 0.5893, 0.2813, 0.1624], ["Sr", "1a", 0.643, 0.6634, 0.0009], ["Sr", "1a", 0.7248, 0.3627, 0.836], ["Sr", "1a", 0.7545, 0.7916, 0.6721], ["Sr", "1a", 0.7929, 0.5068, 0.502], ["Sr", "1a", 0.8712, 0.8739, 0.3285], ["Sr", "1a", 0.9236, 0.6343, 0.1603], ["Ni", "1a", 0.0116, 0.3676, 0.9168], ["Ni", "1a", 0.0797, 0.4373, 0.7109], ["Ni", "1a", 0.1576, 0.5117, 0.4932], ["Ni", "1a", 0.2256, 0.5822, 0.2746], ["Ni", "1a", 0.2939, 0.6522, 0.0661], ["Ni", "1a", 0.3715, 0.7282, 0.8386], ["Ni", "1a", 0.4427, 0.7988, 0.6244], ["Ni", "1a", 0.5106, 0.866, 0.4211], ["Ni", "1a", 0.5783, 0.9353, 0.2158], ["Ni", "1a", 0.728, 0.0854, 0.766], ["Ni", "1a", 0.7985, 0.1551, 0.5568], ["Ni", "1a", 0.8715, 0.2334, 0.3391], ["Ni", "1a", 0.942, 0.2998, 0.1226], ["O", "1a", 0.042, 0.5455, 0.3732], ["O", "1a", 0.0426, 0.2982, 0.2186], ["O", "1a", 0.0652, 0.2401, 0.8177], ["O", "1a", 0.0852, 0.632, 0.6166], ["O", "1a", 0.1116, 0.7683, 0.171], ["O", "1a", 0.1405, 0.1933, 0.0159], ["O", "1a", 0.1582, 0.6909, 0.9763], ["O", "1a", 0.1848, 0.4215, 0.818], ["O", "1a", 0.19, 0.7053, 0.3723], ["O", "1a", 0.2556, 0.4701, 0.1709], ["O", "1a", 0.2572, 0.7692, 0.7156], ["O", "1a", 0.2723, 0.3328, 0.614], ["O", "1a", 0.3299, 0.9924, 0.5186], ["O", "1a", 0.3334, 0.8381, 0.9751], ["O", "1a", 0.3512, 0.396, 0.3699], ["O", "1a", 0.3808, 0.9089, 0.3268], ["O", "1a", 0.41, 0.6148, 0.1703], ["O", "1a", 0.4129, 0.9235, 0.7152], ["O", "1a", 0.4386, 0.1289, 0.1409], ["O", "1a", 0.4678, 0.6851, 0.5188], ["O", "1a", 0.4802, 0.517, 0.9758], ["O", "1a", 0.5356, 0.2335, 0.8456], ["O", "1a", 0.5531, 0.0472, 0.3267], ["O", "1a", 0.5668, 0.6134, 0.7157], ["O", "1a", 0.599, 0.7968, 0.1401], ["O", "1a", 0.6126, 0.1229, 0.6583], ["O", "1a", 0.6369, 0.8237, 0.5185], ["O", "1a", 0.6751, 0.3395, 0.4583], ["O", "1a", 0.692, 0.7367, 0.3265], ["O", "1a", 0.693, 0.8927, 0.8452], ["O", "1a", 0.746, 0.4012, 0.2162], ["O", "1a", 0.7647, 0.2716, 0.6588], ["O", "1a", 0.7716, 0.9567, 0.1401], ["O", "1a", 0.8356, 0.031, 0.4593], ["O", "1a", 0.8374, 0.3139, 0.0156], ["O", "1a", 0.8766, 0.05, 0.8451], ["O", "1a", 0.8836, 0.5407, 0.8181], ["O", "1a", 0.9134, 0.9705, 0.6588], ["O", "1a", 0.9397, 0.1061, 0.2193], ["O", "1a", 0.9577, 0.4969, 0.0157], ["O", "1a", 0.9758, 0.4449, 0.6148], ["O", "1a", 0.9852, 0.1902, 0.4615]], "relaxed_in": "r²SCAN+U (U = 2.4 eV on Ni)", "starting_structure": "a calculated one from the Materials Project"}, "values": {"electron_mass_mₑ": "over 50", "electron_masses_by_direction_mₑ": {"at 12° from [1−10]": "over 50", "at 14° from [01−1]": "over 50", "at 9° from [111]": "over 50"}, "electron_density_of_states_mass_mₑ": 12, "effective_density_of_conduction_states_at_300_K_per_cm3": 9.9e+20, "conduction_bottom_at": "zone-boundary point k = (0.5, 0.5, 0)", "distance_to_the_next_conduction_band_of_its_spin_eV": 0.04, "distance_to_the_conduction_bottom_of_the_other_spin_eV": 0.41, "hole_mass_mₑ": "over 50", "hole_masses_by_direction_mₑ": {"at 3° from the normal to the ab plane": 28, "at 16° from [1−10]": "over 50", "at 14° from a": "over 50"}, "hole_density_of_states_mass_mₑ": 13, "effective_density_of_valence_states_at_300_K_per_cm3": 1.1e+21, "valence_top_at": "Γ", "distance_to_the_next_valence_band_of_its_spin_eV": 0.01, "distance_to_the_valence_top_of_the_other_spin_eV": 0.01}, "ground_state": {"method": "r²SCAN+U", "program": "dft", "energy_above_hull_meV_per_atom": 22, "magnetic_order": "ferrimagnetic", "kind_of_order_is_decided_in_this_method": false}, "notes_on_the_results": {"notes": ["The conduction band comes within 0.02 eV of its bottom at Γ too.", "Electrons, whose edge lies at the zone-boundary point k = (0.5, 0.5, 0): 400 mₑ at 12° from [1−10], 730 at 14° from [01−1] and 1000 at 9° from [111], with a harmonic mean of 610. Their band comes within 0.02 eV of that edge at Γ, where the gap counts as direct. Their density-of-states mass, that of one band with both spins which would hold as many carriers as all their valleys do, is 11.6 mₑ. At the edge's own wavevector, the next band of its spin lies 0.06 eV higher. Among the states within 0.1 eV of the edge, that vertical distance falls to about 0.04 eV. The other spin's edge lies about 0.41 eV higher.", "Holes, whose edge lies at Γ: 27.6 mₑ at 3° from the normal to the ab plane, 140 at 16° from [1−10] and 180 at 14° from a, with a harmonic mean of 61. Their density-of-states mass, that of one band with both spins which would hold as many carriers as all their valleys do, is 12.6 mₑ. At the edge's own wavevector, the next band of its spin lies 0.07 eV lower. Among the states within 0.1 eV of the edge, that vertical distance falls to about 0.01 eV. The other spin's edge lies about 0.01 eV lower.", "HSE06 puts the valence top near k = (−0.25, 0.25, 0.5), so the holes' masses may differ from these.", "The gap of these bands, 1.05 eV, is well under HSE06's, 2.27, but HSE06 can overstate the gaps of such compounds, so either may be the nearer.", "The remaining notes are on the crystal's structure and ground state.", "The crystal's relaxation began in space group R3 with 73 atoms in the primitive cell, and didn't keep that symmetry.", "Started from a learned potential's guess instead, DFT relaxes the crystal into another form, with space group R3 and 12.75 Å³ per atom, which is 3 meV per atom lower.", "The magnetic order is undecided, since the lowest states are too close to rank with confidence."], "on_the_method": {"known_error": "We have no test on magnets or on bands as narrow as its electrons' and holes', whose masses depend strongly on the functional and the U, and whose real carriers often hop as small polarons."}}, "run_times": {"this_property": ["r²SCAN+U single point with band energies, 7 runs (73 atoms, 60 k-points, spin-polarised): from 4.7 min (bands at 1 k-point) to 25 min (bands at 160 k-points) on 16 vCPUs, summing to 96 min.", "BoltzTraP2, band interpolation and Boltzmann transport (73 atoms, 35 bands, 56 irreducible k-points): 10 s on 4 vCPUs (Intel Xeon).", "Together these used 26 vCPU-hours."]}}